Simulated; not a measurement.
{"formula": "Cd2SeS", "space_group": "P3m1", "property": "surface energy and band edges", "of": {"face": "(1 0 -1 2)", "terminations": ["half a plane of Cd, with Se at 0.58 Å beneath it as cut", "half a plane of Cd, with S at 1.12 Å beneath it as cut"]}, "method": {"name": "r²SCAN+rVV10 on a slab", "program": "dft"}, "notes": ["The cut leaves half of one plane on each side, and a face that ends in a whole plane can have very different values.", "The cut breaks 5.9 Cd–S (2.54 to 2.56 Å) and 3.5 Cd–Se (2.62 to 2.65 Å) bonds per nm², for the two new faces together.", "The slab's two sides differ, so its energy and stress are their means, and any pair of numbers is in the order of the terminations.", "The slab is bare and stoichiometric. A learned potential (PET-OMat) chose its cut.", "The remaining notes are on the crystal's structure and ground state.", "The gap in r²SCAN+rVV10 is typically 20 to 30% too narrow, by our tests."], "caution": "Some of these results are doubtful; see the notes after them.", "structure": {"cell": {"a": 4.227, "c": 6.896}, "sites": [["Cd", "1a", 0, 0, 0], ["Cd", "1b", "1/3", "2/3", 0.4787], ["Se", "1a", 0, 0, 0.6162], ["S", "1b", "1/3", "2/3", 0.111]], "relaxed_in": "r²SCAN+rVV10", "starting_structure": "a calculated one from the Materials Project", "slab": {"atoms": 64, "thickness_A": 20.1, "surface_cell": {"a": 8.46, "b": 10.06, "gamma": 90.0}}}, "values": {"mean_surface_energy_J_per_m2": null, "ionisation_energy_eV": null, "electron_affinity_eV": null}, "ground_state": {"method": "r²SCAN+rVV10", "program": "dft", "energy_above_hull_meV_per_atom": 7, "magnetic_order": "none"}, "notes_on_the_results": {"notes": ["As cut, the slab has an electric field inside, from a polar cut or from charge that passes between its sides, and it wasn't relaxed. Another termination of this face needn't have one. Such a field tilts a slab's levels, and makes its energy depend on its thickness. So its figures are unreliable, and none is given as a value."], "on_the_method": {"known_error": "None applies, since it gives no value."}}, "run_times": {"this_property": ["The learned potential PET-OMat, first guess at the structure, which DFT may not use (4 atoms): 5 s on 4 vCPUs (AMD EPYC).", "The learned potential PET-OMat, screening and relaxations of candidate slabs, 4 runs (at most 128 atoms): from 32 s (1 face) to 3.5 min (12 faces) on 16 vCPUs (AMD EPYC), summing to 6.5 min.", "r²SCAN+rVV10 relaxation in a fixed cell, 3 runs (cell with vacuum): from 35 s (24 atoms, 12 k-points, 8 steps) to 40 s (40 atoms, 9 k-points, 4 steps) on 16 vCPUs (AMD EPYC), summing to 1.9 min.", "r²SCAN+rVV10 relaxation in a fixed cell (16 atoms, 12 k-points, cell with vacuum, 4 steps): 21 s on 4 vCPUs (AMD EPYC 9R05).", "r²SCAN+rVV10 single point, 11 runs: from 19 s (24 atoms, 15 k-points, cell with vacuum) to 3.5 min (64 atoms, 42 k-points, cell with vacuum) on 16 vCPUs, summing to 15 min.", "r²SCAN+rVV10 single point, 8 runs: from 5 s (4 atoms, 105 k-points) to 90 s (4 atoms, 1,924 k-points) on 4 vCPUs, summing to 3.6 min.", "r²SCAN+rVV10 single point with band energies, 2 runs (cell with vacuum): 40 s (24 atoms, 15 k-points, bands at 26 k-points) and 67 s (40 atoms, 9 k-points, bands at 20 k-points) on 16 vCPUs (AMD EPYC).", "r²SCAN+rVV10 single point with band energies, 2 runs (4 atoms, bands at 1 k-point): 6 s (75 k-points) and 7 s (196 k-points) on 4 vCPUs (AMD EPYC).", "HSE06 single point (4 atoms, 196 k-points): 19 s on 16 vCPUs (Intel Xeon).", "HSE06 single point, 2 runs (cell with vacuum): 1.7 min (16 atoms, 6 k-points) and 7.4 min (28 atoms, 4 k-points) on 16 vCPUs (AMD EPYC).", "Together these used 9.5 vCPU-hours.", "These runs were for 5 cuts of its faces together."]}}